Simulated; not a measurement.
{"formula": "C6H18Cl4MnN2", "space_group": "P2_1/c", "property": "refractive index and optical absorption", "method": {"name": "r²SCAN+rVV10 by independent particles, moved to HSE06's gap, without excitons, local fields, phonons or spin–orbit coupling", "program": "dft", "known_error": "We have no test on magnets, and in our tests on 54 other crystals with direct gaps over 1.2 eV, it missed the refractive index measured below the gap by 3% on average."}, "notes": ["In a magnet one shift for all transitions is crude, and those within an ion's own shell, which colour many such crystals, are missing. Local fields would lower the index and the absorption most for light polarised perpendicular to its layers. In our tests on four layered semiconductors, that index less the one within the layers was 0.2 to 0.6 too high, so a large birefringence may be half the real one, and a small one many times too small or of the wrong sign.", "The onsets share the error of HSE06's gap. We have no test on such salts of divalent manganese, and in our tests on ten ionic halides without moments, to which it gave 4 to 6 eV, HSE06 was 1.1 to 2.6 eV narrower than the measured band gap.", "Coordinates of k are in the reciprocal axes of the conventional cell.", "The remaining notes are on the crystal's structure and ground state.", "Without a U, the gap in r²SCAN+rVV10 of a compound with moments on an open d shell can be several times too narrow.", "r²SCAN+rVV10 can choose the wrong magnetic order, or give one to a crystal that really has none."], "structure": {"cell": {"a": 13.381, "b": 7.234, "c": 7.036, "beta": 92.97}, "sites": [["N", "4e", 0.1715, 0.0171, 0.4938], ["H", "4e", 0.1134, 0.5515, 0.0542], ["H", "4e", 0.1614, 0.0088, 0.3478], ["H", "4e", 0.1679, 0.156, 0.528], ["H", "4e", 0.267, 0.7102, 0.0196], ["H", "4e", 0.2736, 0.5553, 0.2146], ["H", "4e", 0.3475, 0.028, 0.3184], ["H", "4e", 0.3532, 0.1828, 0.5115], ["H", "4e", 0.4566, 0.695, 0.0096], ["H", "4e", 0.4638, 0.5367, 0.1991], ["Mn", "2a", 0, 0, 0], ["C", "4e", 0.2693, 0.5644, 0.0596], ["C", "4e", 0.3557, 0.0359, 0.4739], ["C", "4e", 0.4556, 0.5469, 0.0434], ["Cl", "4e", 0.0192, 0.7287, 0.2308], ["Cl", "4e", 0.1842, 0.0447, 0.0311]], "relaxed_in": "r²SCAN+rVV10", "starting_structure": "a measured one from the Crystallography Open Database"}, "values": {"refractive_index_at_long_wavelengths": 1.58, "electronic_permittivity": 2.5, "refractive_index_at_589_nm": 1.6, "refractive_index_at_589_nm_by_polarisation": {"at 19° from a": 1.58, "at 16° from c": 1.6, "along b": 1.61}, "birefringence_at_long_wavelengths": 0.022, "birefringence_at_589_nm": 0.024, "abbe_number": 55, "onset_of_direct_absorption_at_1_per_μm_eV": 5.56, "onset_above_band_gap_eV": 0.13, "onset_of_direct_absorption_at_10_per_μm_eV": 6.33, "direct_absorption_at_589_nm_per_μm": 0, "efficiency_of_an_ideal_solar_cell_0.5_μm_thick_by_direct_absorption_percent": 0.0}, "ground_state": {"method": "r²SCAN+rVV10", "program": "dft", "energy_above_hull_meV_per_atom": 47, "magnetic_order": "antiferromagnetic"}, "notes_on_the_results": {"notes": ["Every transition is moved up by 1.85 eV, which makes the least direct gap 5.54 eV, as in HSE06. The band gap in HSE06 is 5.43 eV, and without phonons nothing is absorbed between the two.", "The transition across r²SCAN+rVV10's least direct gap, at the zone-boundary point k = (0.5, 0, −0.5), is weak: its Kane energy 2|p|²/m is 0.02 eV, as a mean over polarisations. The first transition at that point whose mean Kane energy is 1 eV or more lies 0.99 eV higher.", "The polarisations' onsets lie close together: their spread, from where one reaches 1 per μm to where all do, is 0.04 eV.", "Up to 13 eV, the mean ε₂, smoothed, has peaks of 0.65 at 6.5 eV and 1.1 at 7.6 eV."]}, "run_times": {"this_property": ["HSE06 single point with band energies (62 atoms, 8 k-points, bands at 6 k-points, spin-polarised): 98 s on 16 vCPUs (AMD EPYC).", "r²SCAN+rVV10 single point with independent-particle optics, 2 runs (62 atoms, 75 k-points, spin-polarised): 2.6 min (1 k-point for the optics, 107 empty bands) and 52 min (168 empty bands) on 16 vCPUs (AMD EPYC).", "Together these used 15 vCPU-hours."]}}